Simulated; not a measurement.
{"film": "amorphous In–Y oxide (In:Y = 5:1)", "defect": "an oxygen vacancy", "series": "Oxygen vacancies in amorphous In–Y oxide (In:Y = 5:1), from site to site", "method": "Plane-wave PAW DFT in our DFT code, at the one k-point (¼, ¼, ¼) and at the film's own fixed lattice. r²SCAN found the structures, with the middle of a smooth cutoff at 330 eV in the searches and then at 540 eV. HSE06, DD-PBE0 and HISS are single points at those structures, at 510 eV. DD-PBE0 has 1/ε∞ = 0.248 of exact exchange, by the film's calculated ε∞, and HISS is a double range-separated hybrid. An even number of electrons was relaxed without spin, and then tested for a lower magnetic state in r²SCAN, but in the hybrids only at saddles with a narrow gap. \"HSE06, relaxed\" is no single point, but has each structure converged again in HSE06. At each charge DFT relaxed starting structures about the site, and for a full shell that stayed there a learned potential proposed more. The lowest form at the site was taken, which needn't be the lowest in the cell. Where hops were searched, it then settled, step by step, into any lower minimum that it reaches with its electrons kept, either over less than 0.2 eV or, if that minimum is no hop away, by a way no higher than its lowest hop. Values are for the settled form unless they say otherwise. A vacancy lies at that O site of the perfect film which is left over when all O are matched to those by the least movement, so it can move while trapped electrons stay on some of the same metals. An ionised one often settles at another site, and its main level then includes that move. Annealing, which wasn't done, would let an ionised one find lower sites and the glass close up further about it, and so raise its levels. Where no other start held two electrons, some moved metals or an O by 1 to 3 Å to make room for them, and how fast such a form arises is unknown. A formation energy has the Fermi level at the conduction edge, counts O from ½O₂ and H from ½H₂ at rest, and has Kumagai and Oba's correction for a charge's images. A level (q/q′) is the Fermi level at which those charges tie. Levels are counted from the same method's conduction edge in the perfect cell, with its atoms at rest, so a negative one is in the gap and a positive one in the band. That edge is at Γ, from a 2×2×2 mesh. Electrons that spread over more than a quarter of the atoms are the band's, and give no value. Atoms' shares and charges, lengths and harmonic wavenumbers are r²SCAN's. A free energy adds the ideal gas and three modes for each atom that comes or goes, and no other change in the film's vibrations or edges. To see whether the glass itself had relaxed, each full shell's form was undone, with any missing O put back in the best of up to 25 holes. A form one hop away wasn't, and may include such a gain. It's the end of one of the lowest few hops, and others may end lower. A metal counts as bonded to O and to H within 2.65 and 2.45 Å for In and 2.95 and 2.7 Å for Y. A bond to O is broken or made if it passes that by 0.15 Å on both sides. Coordinates are in Å from the O, the vacant site, the H or the middle of two H.", "film's_making": "The film is modelled by 6 cubic and periodic cells of 150 atoms, with no surface and no hydrogen of their own. They're fully oxidised (In at +3, Y at +3), so no cation dopes them, and they have no carriers. A learned potential cooled each from a melt, at 30 K/ps from 1,900 to 700 K, at no pressure. Its cations began mixed at random, and cells so small can't show whether they would separate. 2 more of this film's cells were dropped for beginning to crystallise. r²SCAN relaxed the cells to zero pressure, though a cube keeps a shear stress, mostly of 1 to 2 GPa, and aged them: it put a vacancy (neutral, and +2) or a proton at each O, or a hydride beside each metal atom, relaxed, undid that and relaxed again, and kept forms that were over 0.04 eV lower with no O–O or metal–metal bond. A wider search can still find lower ones. A sputtered or ALD film isn't made so, and its structure may differ.", "known_errors": "A random sample of defects was repeated, across some tens of amorphous oxides of In or Sn with various other cations. At the same structures, 34 r²SCAN levels differed in VASP by 0.03 eV, and 70 formation energies by 0.05 (root mean squares; 2 and 4% of the gap). From each method's conduction edge, 136 levels lay on average 0.53 eV higher in r²SCAN than in the RPA with G₀W₀'s edge, and 0.38 higher in HSE06 (20 and 14% of G₀W₀'s gap). DD-PBE0's and HISS's differed from the RPA's by 2 and 4% of it (root mean squares), though their gaps are 19 and 23% wider. None of those was a one-electron level, or that of a hydroxyl's own search. The following tests are of the same methods in amorphous In–Ga–Zn oxides, and not in this film. At 34 sites r²SCAN's search was repeated with twice the effort and another seed. Of their 60 forms, 49 kept their energy within 0.05 eV. Seven came out lower, by up to 0.4 eV (about 30% of r²SCAN's gap), and four higher, by up to 0.75. Forms in five compositions were relaxed again in cells eight times as large, in r²SCAN at the lower cutoff and with no new search. Some bare vacancies then gave their electrons to the band, and fell by 0.4 to 1.5 eV (30% of r²SCAN's gap or more), so the small cell can hold forms that a film wouldn't. They were all three neutral ones whose filled level lay within 0.3 eV of the conduction edge, three of 13 from there to 0.7, and seven of nine at +1 within 0.6, but none of 13 deeper forms. With electrons kept at the defect, 39 levels moved by 0.05 eV (root mean square; 4% of that gap), and 81 formation energies by 0.06, but 20 others, in which more than five atoms move over 0.5 Å, by 0.18 (15%). Where the ionised vacancy barely stays at its site, how far it settles depends on the search. ", "lab_check": "Nothing that this method gives for defects in this film has been checked against measurements. Against six measured amorphous oxides with Sn or Mg, HSE06's gaps were on average 31% too narrow, and HISS's and DD-PBE0's 12 and 15% off (root mean squares). What follows is of the same method in oxides of In, Ga and Zn alone. We found no measured thermodynamic level or formation energy of this defect in an amorphous film, so those and their trends with composition are unchecked. In crystalline ZnO, each method makes the vacancy deep, with no stable +1 charge, as is observed. Its filled level's depth there was 32% (1.0 eV) less than its absorption peak's energy in HSE06, which misses our bar of 0.8 eV, and 9 to 11% less in DD-PBE0 and HISS. With no bar set, 53 neutral vacancies' filled levels in amorphous InGaZnO₄ were compared with the mean optical depths of states in two sorts of transistor, which were put down to vacancies only by comparison with DFT. On average HSE06's were 17 and 31% too shallow, DD-PBE0's 36 and 13% too deep, and HISS's within 15%. HSE06's gap of amorphous InGaZnO₄ is 21% under measured ones, and DD-PBE0's and HISS's are 8 to 9% over.", "cell": {"atoms": "In50 Y10 O90", "side_Å": 12.6, "film's_density_g/cm³": 6.63}, "site": "cell 6, site 131 (In4), an O that was chosen at random, apart from its cell's others", "that_O_in_the_perfect_film": {"its_metals_(and_how_many_O_each_has)": "In at 2.08 Å (5 O), In at 2.16 Å (6 O), In at 2.17 Å (6 O), In at 2.18 Å (6 O)", "Bader_charge_e": -1.29, "electron's_potential_energy_over_the_mean_at_O_eV": -0.14, "atoms_within_3.5_Å_xyz": "O 0.00 0.00 0.00; In 0.85 1.87 -0.36; In -2.08 0.46 0.35; In 0.54 -0.63 2.01; In 1.37 -1.41 -0.94; O 2.36 0.54 -1.08; O -1.48 -1.16 1.90; O 0.67 -2.47 0.87; O -1.09 2.40 0.64; O -2.50 -1.26 -0.88; O -0.24 -0.05 -3.03; O 2.56 0.00 1.69; Y -1.47 -2.86 0.25; O 0.09 -2.80 -1.85; O 0.03 2.80 -2.00; O 0.48 1.60 3.01"}, "cell's_gap_eV": {"r²SCAN": 1.46, "HSE06": 2.4, "DD-PBE0": 3.08, "HISS": 3.29, "HSE06, relaxed": 2.46}, "calculated_static_permittivity_in_the_correction": 16.1, "charges": [{"charge": "+2", "starting_structures": "29", "film's_change": {"furthest_move": "O by 0.93 Å", "move_over_0.5_Å": "2 O", "bonds_broken": "1 In–O", "bonds_made": "1 In–O"}, "atoms_within_3.5_Å_xyz": "O 1.82 0.31 -0.97; In 0.79 2.00 -0.41; In 0.58 -0.60 2.07; O -1.41 -0.83 1.66; O -1.09 2.15 0.54; In 1.43 -1.73 -1.01; In -2.41 0.51 0.27; O 0.57 -2.37 0.84; O -2.48 -1.18 -0.97; O 2.54 0.00 1.72; O -0.30 -0.03 -3.06; Y -1.61 -2.89 0.15; O 0.51 1.58 2.97; O -0.03 -2.85 -1.90", "formation_energy_eV": {"r²SCAN": 3.18, "HSE06": 3.24, "DD-PBE0": 3.86, "HISS": 4.25, "HSE06, relaxed": 3.31}, "of_which_the_images'_correction_in_r²SCAN_eV": 0.36, "a_lower_form_one_hop_away": {"hop": "the vacancy moves", "barrier_in_r²SCAN_eV": 0.22, "formation_energy_eV": {"r²SCAN": 2.84, "HSE06": 2.97, "DD-PBE0": 3.59, "HISS": 4.04, "HSE06, relaxed": 3.03}}}, {"charge": "+1", "starting_structures": "3, of which 3 gave electrons to the conduction band", "no_form": "r²SCAN found none here, and the hybrids weren't tried."}, {"charge": "0", "starting_structures": "32, of which 6 gave electrons to the conduction band", "trapped_electrons": {"of_the_highest_filled_level": "In with 4 O has 15% (and gains 0.52 e), In with 5 O has 9% (and gains 0.30 e)", "closest_of_those_metals": "In–In at 3.11 Å, against 3.46 in the perfect film"}, "film's_change": {"furthest_move": "In by 0.21 Å"}, "atoms_within_3.5_Å_xyz": "In 0.74 1.71 -0.25; In 0.58 -0.50 1.93; In -2.15 0.50 0.37; In 1.46 -1.58 -1.01; O 2.23 0.39 -1.04; O -1.44 -1.03 1.80; O 0.64 -2.37 0.82; O -1.18 2.39 0.70; O -2.45 -1.22 -0.88; O -0.25 -0.07 -3.00; O 2.64 0.02 1.69; Y -1.51 -2.88 0.23; O 0.04 2.76 -1.92; O 0.05 -2.85 -1.87", "trapped_electrons'_Kohn–Sham_level_eV": {"r²SCAN": -0.08, "HSE06": -0.4, "DD-PBE0": -1.01, "HISS": -0.67, "HSE06, relaxed": -0.66}, "formation_energy_eV": {"r²SCAN": 3.69, "HSE06": 3.46, "DD-PBE0": 3.5, "HISS": 4.04, "HSE06, relaxed": 3.45}}], "level_(+2/0)_from_the_conduction_edge_eV": {"r²SCAN": 0.25, "HSE06": 0.11, "DD-PBE0": -0.18, "HISS": -0.1, "HSE06, relaxed": 0.07}, "that_level_with_the_lower_forms_one_hop_away_eV": {"r²SCAN": 0.43, "HSE06": 0.25, "DD-PBE0": -0.04, "HISS": 0.0, "HSE06, relaxed": 0.21}, "stable_charge_at_the_conduction_edge,_before_any_hop": {"r²SCAN": "+2", "HSE06": "+2", "DD-PBE0": "0", "HISS": "0", "HSE06, relaxed": "+2"}, "those_methods_agree_on_it": false, "notes": ["At charge 0, in r²SCAN, the highest filled level lies over the conduction edge or within 0.3 eV of it, so in a larger cell the band may take its electrons.", "At charge 0, r²SCAN's search found a way under 0.2 eV high on which it gives electrons to the conduction band.", "In HISS, the other charge is the stable one after that hop."], "note_on_the_runs": "A run of rough relaxations has up to four, with the time of all and the steps of the longest.", "run_times": ["rough r²SCAN relaxations of a search, in our DFT code, 36 runs (149 to 150 atoms): 43 to 1,140 s each on 4 vCPUs (AMD EPYC, AMD EPYC 9755, Intel Xeon).", "relaxations with a learned potential, and not DFT, 2 runs (149 atoms): 5 to 6 s each on one shared H100.", "r²SCAN relaxation and single point, in our DFT code, 3 runs (149 to 150 atoms): 193 to 236 s each on 8 vCPUs (AMD EPYC, Intel Xeon).", "single points in HSE06, DD-PBE0, HISS, with the search for lower states, in our DFT code, 3 runs (149 to 150 atoms): 38 to 87 s each on one H100.", "HSE06 relaxation and single point, in our DFT code, 3 runs (149 to 150 atoms): 20 to 26 s each on one H100.", "the molecule O₂ in each method, in our DFT code (2 atoms): 44 s on one H200.", "r²SCAN force constants by finite differences, in our DFT code (150 atoms): 212 s on 8 vCPUs (Intel Xeon).", "single points in r²SCAN, HSE06, DD-PBE0, HISS, with the search for lower states, in our DFT code (150 atoms): 109 s on one H100.", "single points in HSE06, with the search for lower states, in our DFT code (150 atoms): 33 s on one H100."]}